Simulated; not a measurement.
{"formula": "K3BiNi2O6", "space_group": "C2/m", "property": "effective masses", "method": {"name": "r²SCAN+U without spin–orbit coupling or phonons, as the bare bands' conductivity masses, averaged over each edge's carriers at 300 K", "program": "The DFT code and BoltzTraP2 26.3.1"}, "notes": ["A carrier's mass is the harmonic mean over directions.", "The distance to the next band is the least at one k-point, among the states within 0.1 eV of the edge.", "The masses are averaged over magnetic domains.", "Spin–orbit coupling on its heavy atoms can change the masses markedly.", "The moments are held in their order, which a real crystal may have lost at 300 K. Another order, even of nearly the same energy, can halve or double a heavy mass.", "These masses can depend strongly on the U, and with the same U two codes differed by a quarter in one of our tests. Real carriers in such a crystal may hop as small polarons, which are left out.", "The remaining notes are on the crystal's structure and ground state.", "In our tests on oxides of divalent Mn or Ni, the gap in r²SCAN with a U was mostly too narrow, by up to 1.8 eV.", "r²SCAN+U can choose the wrong magnetic order, or give one to a crystal that really has none."], "caution": "Some of these results are doubtful; see the notes after them.", "structure": {"cell": {"a": 5.535, "b": 9.598, "c": 6.297, "beta": 106.87}, "sites": [["K", "2a", 0, 0, 0], ["K", "4g", 0, 0.3258, 0], ["Bi", "2d", 0, 0.5, 0.5], ["Ni", "4h", 0, 0.1665, 0.5], ["O", "4i", 0.2292, 0, 0.6831], ["O", "8j", 0.2263, 0.3341, 0.6802]], "relaxed_in": "r²SCAN+U (U = 2.4 eV on Ni)", "starting_structure": "a calculated one from the Alexandria database"}, "values": {"electron_mass_mₑ": 0.61, "electron_masses_by_direction_mₑ": {"at 9° from a": 0.54, "along b": 0.58, "at 9° from the normal to the ab plane": 0.74}, "electron_density_of_states_mass_mₑ": 0.59, "effective_density_of_conduction_states_at_300_K_per_cm3": 1.1e+19, "distance_to_the_next_conduction_band_of_its_spin_eV": 0.65, "hole_mass_mₑ": 9.1, "hole_masses_by_direction_mₑ": {"at 8° from [10−1]": 4.4, "along b": 16, "along [101]": 27}, "hole_density_of_states_mass_mₑ": 9.9, "effective_density_of_valence_states_at_300_K_per_cm3": 7.8e+20, "distance_to_the_next_valence_band_of_its_spin_eV": 0.01}, "ground_state": {"method": "r²SCAN+U", "program": "dft", "energy_above_hull_meV_per_atom": 4, "magnetic_order": "antiferromagnetic"}, "notes_on_the_results": {"notes": ["The magnetic cell is twice as large as the crystal's primitive cell. That folds the bands, so the next band can be the same one, brought from another wavevector."], "on_the_method": {"known_error": "We have no test on magnets or on bands as narrow as its holes', whose masses depend strongly on the functional and the U, and whose real carriers often hop as small polarons."}}, "run_times": {"this_property": ["r²SCAN+U single point with band energies, 5 runs (24 atoms, 144 k-points, spin-polarised): from 83 s (bands at 98 k-points) to 3.3 min (bands at 292 k-points) on 16 vCPUs (Intel Xeon), summing to 12 min.", "BoltzTraP2, band interpolation and Boltzmann transport (24 atoms, 10 bands, 590 irreducible k-points): 11 s on 4 vCPUs (AMD EPYC).", "Together these used 3.1 vCPU-hours."]}}